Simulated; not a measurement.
{"formula": "K4HBrCl2", "space_group": "P2/m", "property": "effective masses", "method": {"name": "r²SCAN+rVV10 without spin–orbit coupling or phonons, as the bare bands' conductivity masses, averaged over each edge's carriers at 300 K", "program": "The DFT code and BoltzTraP2 26.3.1", "known_error": "We have no test on bands as narrow as its holes', whose masses depend strongly on the functional, and whose real carriers often hop as small polarons, while in our tests the electrons' masses of 12 semiconductors were 8% off HSE06's."}, "notes": ["A carrier's mass is the harmonic mean over directions.", "The distance to the next band is the least at one k-point, among the states within 0.1 eV of the edge.", "Values are capped at 50 mₑ. A heavier mass is only rough, and the interpolation's noise can make it far too light.", "Coordinates of k are in the reciprocal axes of the conventional cell.", "The remaining notes are on the crystal's structure and ground state.", "The gap in r²SCAN+rVV10 is typically 20 to 30% too narrow, by our tests."], "values": {"electron_mass_mₑ": 0.98, "electron_masses_by_direction_mₑ": {"along b": 0.68, "at 7° from the normal to the ab plane": 1.0, "at 7° from a": 1.6}, "electron_density_of_states_mass_mₑ": 1.1, "effective_density_of_conduction_states_at_300_K_per_cm3": 2.8e+19, "conduction_bottom_at": "zone-boundary point k = (0.5, 0, 0)", "distance_to_the_next_conduction_band_eV": 0.76, "hole_mass_mₑ": 7.1, "hole_masses_by_direction_mₑ": {"along b": 2.5, "at 7° from c": 45, "at 7° from the normal to the bc plane": "over 50"}, "hole_density_of_states_mass_mₑ": 9.3, "effective_density_of_valence_states_at_300_K_per_cm3": 7.1e+20, "valence_top_at": "zone-boundary point k = (0, 0.5, 0)", "distance_to_the_next_valence_band_eV": 1.89}, "structure": {"cell": {"a": 7.627, "b": 4.404, "c": 7.642, "beta": 109.4}, "sites": [["K", "2m", 0.2518, 0, 0.7649], ["K", "2n", 0.2435, 0.5, 0.2356], ["H", "1a", 0, 0, 0], ["Br", "1f", 0, 0.5, 0.5], ["Cl", "1e", 0.5, 0.5, 0], ["Cl", "1g", 0.5, 0, 0.5]], "relaxed_in": "r²SCAN+rVV10", "starting_structure": "a calculated one from the Alexandria database"}, "ground_state": {"method": "r²SCAN+rVV10", "program": "dft", "energy_above_hull_meV_per_atom": 27, "magnetic_order": "none"}, "notes_on_the_results": {"notes": ["Holes, whose edge lies at the zone-boundary point k = (0, 0.5, 0): 2.51 mₑ along b, 45.2 at 7° from c and 210 at 7° from the normal to the bc plane, with a harmonic mean of 7.07. Their density-of-states mass, with all bands and valleys, is 9.31 mₑ. At the edge's own wavevector, the next band lies 2.15 eV lower. Among the states within 0.1 eV of the edge, that vertical distance falls to about 1.89 eV."]}, "run_times": {"this_property": ["r²SCAN+rVV10 single point with band energies, 5 runs (8 atoms, 36 k-points): from 3 s (bands at 72 k-points) to 14 s (bands at 320 k-points) on 16 vCPUs, summing to 54 s.", "BoltzTraP2, band interpolation and Boltzmann transport (8 atoms, 2 bands, 575 irreducible k-points): 4 s on 4 vCPUs (AMD EPYC).", "Together these used 15 vCPU-minutes."]}}